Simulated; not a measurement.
{"formula": "NpH3CPO5", "space_group": "P-1", "property": "Mössbauer parameters", "of": {"nucleus": "237Np"}, "method": {"name": "r²SCAN+rVV10", "program": "dft", "known_error": "In our tests its isomer shifts missed 6 measured ones by 6 mm/s on average, of a range of 92."}, "notes": ["The parameters are for atoms at rest. They are calculated with harder PAW data than usual. Velocities are for the γ ray of 59.54 keV. The coupling is eQVzz, for the ground level's tabulated quadrupole moment Q of +3886 mb (Stone, IAEA, INDC(NDS)-0833, 2021).", "The isomer shift is against NpAl₂, from the density at the nucleus by a straight line that is fitted to the measured shifts of 6 sites. So few sites, of which only one is in a metal, make the known error itself unsure. The one of Np(VI) was missed by 16 mm/s when it was left out of the fit. We haven't compared this nucleus's calculated couplings with measured ones.", "Spin–orbit coupling is left out, which can move the gradients at and beside Np. In our tests it moved some heavy elements' by next to nothing, and Bi's in Bi₂Se₃ by over half.", "The gradients are those of the magnetic state, whose order, uneven filling of the orbitals or slight distortion can give a site a gradient or an asymmetry that the structure's symmetry forbids.", "The remaining notes are on the crystal's structure and ground state.", "A partly filled 5f shell has several states in r²SCAN, and a calculation can end in one that is up to 0.1 eV per atom above the lowest, with another gap and another ranking of the magnetic orders.", "The ground state's moments on neptunium are the spins alone, without the orbital moments that spin–orbit coupling brings. The real moments on neptunium, and their order, may be quite different, or they may vanish.", "r²SCAN puts the filled 5f levels of neptunium too high and the empty ones too low, so the real gap may be much wider than r²SCAN's, as it was by 1.5 to 2 eV in our tests of three dioxides.", "With spin–orbit coupling a gap in r²SCAN+rVV10 is usually too narrow, so it needn't be nearer the real one than the gap without.", "r²SCAN+rVV10 can choose the wrong magnetic order, or give one to a crystal that really has none."], "values": {"sites": {"Np": {"isomer_shift_mm_per_s": -45, "quadrupole_coupling_mm_per_s": null}}}, "structure": {"cell": {"a": 6.244, "b": 6.67, "c": 7.059, "alpha": 90.68, "beta": 100.65, "gamma": 97.5}, "sites": [["Np", "2i", 0.0222, 0.3541, 0.253], ["H", "2i", 0.4081, 0.0831, 0.6895], ["H", "2i", 0.4194, 0.1219, 0.9415], ["H", "2i", 0.4529, 0.3334, 0.7942], ["C", "2i", 0.3677, 0.1806, 0.7993], ["P", "2i", 0.0806, 0.1905, 0.7594], ["O", "2i", 0.014, 0.3168, 0.5809], ["O", "2i", 0.026, 0.32, 0.923], ["O", "2i", 0.0511, 0.0197, 0.2592], ["O", "2i", 0.2642, 0.7013, 0.7983], ["O", "2i", 0.308, 0.4112, 0.3048]], "relaxed_in": "r²SCAN+rVV10", "starting_structure": "a measured one from the Crystallography Open Database"}, "ground_state": {"method": "r²SCAN+rVV10", "program": "dft", "energy_above_hull_meV_per_atom": 210, "magnetic_order": "antiferromagnetic"}, "notes_on_the_results": {"notes": ["At Np the calculation gives a quadrupole coupling eQVzz of +226.29 mm/s, from Vzz = +116 towards a neighbouring O and η = 0.11, with Vzz in 10²¹ V/m².", "No quadrupole coupling is given as a value, since the f shell may be partly filled, and this calculation can't be relied on for which of its orbitals are filled.", "No hyperfine field is given, since at Np it usually comes mostly from the 5f electrons' orbital moment, which needs spin–orbit coupling."]}, "run_times": {"this_property": ["r²SCAN+rVV10 single point with electric field gradients (22 atoms, 144 k-points, spin-polarised, 800 eV cutoff): 4.5 min on 16 vCPUs (AMD EPYC)."]}}